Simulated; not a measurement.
{"material": "amorphous Ti₀.₇Sc₀.₃O₁.₅₉N₀.₁₈ on monolayer MoS₂", "family": "amorphous insulators on monolayer channels", "design": {"channel": "MoS2", "host": "Ti", "guest": "Sc", "share": 0.3, "nitrogen": 0.1}, "what": "one periodic stack of amorphous Ti₀.₇Sc₀.₃O₁.₅₉N₀.₁₈ and monolayer MoS₂, with two interfaces", "formula": "Mo12Sc13Ti30H8N9O70S24", "method": "A stack is periodic, with one perfect trigonal prismatic sheet of 12 formula units between the two faces of a film of the insulator. The film was melted and quenched alone by the learned potential PET-MAD, with every mass set to 25 u, and four hydrogens on each face, which extra anions balance (two H₂O in an oxide). Restraints kept it within 21 Å, the anions apart, and each hydrogen on an anion near its face. That potential, with D3's dispersion, laid the sheet on the film and set the stack's height. Then r²SCAN+rVV10 relaxed its atoms for up to about eight steps at Γ, and r²SCAN at one other k-point lined up the sheet and the film's middle by the potentials at their atoms. The insulator's edges are medians over 6 cells of the glass alone, which PET-MAD quenched and r²SCAN relaxed. They are from PBE0 with 1/ε∞ of exact exchange, in one snapshot of PET-MAD's zero-point and 300 K vibrations. The sheet is cut from the 2H crystal, as r²SCAN+rVV10 relaxes that. Its edges are the free sheet's in HSE06, each moved as spin–orbit coupling moves r²SCAN's. The code is our DFT code, but for the crystal, the spin–orbit shifts and the glass's ε∞, which are VASP's.", "check_against_measurements": {"summary": "This method failed its check, against 20 barriers for holes by photoemission on MoS₂ and WS₂ of one or more layers. A change of insulator was 1.31 eV off (root mean square), where 0.5 was allowed and predicting no change gives 1.28. The values were 1.0 eV off, and the worst, one each of TiO₂ and ZnO, 2.5 eV. Three changes of channel on silica were 0.95 eV off, against 0.57. Six conduction edges by internal photoemission were from 0.4 eV too low to 1.4 eV too high. These figures are from before hydrogen was tethered to the anions in the melt. The channel's gap, which the barrier for electrons subtracts, is unchecked, as are the density, the permittivity and the bonds.", "properties": {}}, "caveats": ["The barriers rest on the dipoles of the film's faces, which the potential and the assumed amount of hydrogen set, and the standard errors leave that out. The potential feels no long-range field, and nothing keeps a film unpolarised. So a stack's barriers are for the film's middle, between faces whose own can differ by 2 eV. An insulator that is grown on a sheet may meet it quite differently, and its screening of the sheet's gap isn't included.", "A stack has a gap if r²SCAN gives it over 0.3 eV at its one k-point. The others are averaged in, and the mean is unsound if they are the majority.", "By our own rule, a cell is partly crystallised if its cations' strongest Bragg peak is over half a perfect crystal's. Glassy ones have 0.15 to 0.4 of it, and some lie between.", "The hybrid's gaps of these glasses can miss those of real films by about 2 eV either way. Silica's is 9.9 eV against a measured 8.9 (Afanas'ev and Stesmans, 2000).", "The quick quench leaves defects in some films, such as molecules of water, or silicon with under four anions."], "against_photoemission": "This very pair wasn't compared. In the check's TiO₂ on monolayer MoS₂, the barrier for holes is within 0.1 eV of one group's measured value. In the check's TiO₂ on multilayer MoS₂, the barrier for holes is 2.49 eV above one group's measured value. Those two groups' measurements conflict by about 2.5 eV, once the calculated change with thickness is allowed for. Nitrogen moves the valence edge, and this design may miss by another amount.", "this_stack": {"electron_barrier_ev": 0.893, "hole_barrier_ev": 1.121, "r2scan_gap_at_one_k_point_ev": 2.086}, "mean_of_all_stacks": {"electron_barrier_ev": 0.881, "hole_barrier_ev": 1.134, "percent_with_a_gap": 100.0}, "partly_crystallised": false, "strongest_bragg_peak_of_the_cations": 0.21, "closest_pair_across_without_hydrogen": {"atoms": "S–O", "angstrom": 2.72}, "hydrogens_on_no_anion": 0, "oxygens_with_two_or_more_hydrogens": 0, "quench_ps": 13.8, "structure_from_learned_potential": {"lattice_angstrom": [[11.0, 0.0, 0.0], [-5.5, 9.526, 0.0], [0.0, 0.0, 23.18]], "sites_fractional": [["Mo", 0.1552, 0.6859, 0.0726], ["S", 0.8208, 0.3525, 0.0038], ["S", 0.8182, 0.3492, 0.1369], ["Mo", 0.3206, 0.0201, 0.0722], ["S", 0.9901, 0.6885, 0.006], ["S", 0.9868, 0.6854, 0.1386], ["Mo", 0.1542, 0.1873, 0.0727], ["S", 0.8178, 0.8545, 0.0086], ["S", 0.8197, 0.8531, 0.1409], ["Mo", 0.3198, 0.519, 0.0727], ["S", 0.9866, 0.1846, 0.0056], ["S", 0.9881, 0.1886, 0.14], ["Mo", 0.4866, 0.8524, 0.0727], ["S", 0.155, 0.5207, 0.0052], ["S", 0.1525, 0.5185, 0.1394], ["Mo", 0.4866, 0.3532, 0.0718], ["S", 0.1525, 0.0196, 0.006], ["S", 0.1547, 0.0206, 0.1395], ["Mo", 0.6523, 0.6856, 0.0736], ["S", 0.3197, 0.3532, 0.0051], ["S", 0.3214, 0.3536, 0.1394], ["Mo", 0.8197, 0.0207, 0.074], ["S", 0.4866, 0.6855, 0.0059], ["S", 0.4853, 0.6858, 0.1402], ["Mo", 0.652, 0.1853, 0.0707], ["S", 0.3205, 0.8527, 0.0052], ["S", 0.3204, 0.8537, 0.1396], ["Mo", 0.8194, 0.5181, 0.0711], ["S", 0.485, 0.1866, 0.0042], ["S", 0.4877, 0.1875, 0.1385], ["Mo", 0.9867, 0.8539, 0.0732], ["S", 0.6532, 0.5214, 0.005], ["S", 0.6538, 0.5178, 0.1392], ["Mo", 0.9873, 0.3525, 0.0715], ["S", 0.6537, 0.0181, 0.0053], ["S", 0.6517, 0.0211, 0.1396], ["O", 0.4972, 0.6756, 0.6263], ["N", 0.8716, 0.2119, 0.569], ["N", 0.0187, 0.5766, 0.8616], ["Ti", 0.9021, 0.6596, 0.3762], ["O", 0.3193, 0.3996, 0.4528], ["O", 0.5174, 0.5757, 0.3793], ["Ti", 0.3347, 0.8128, 0.3598], ["Sc", 0.1456, 0.1237, 0.6708], ["Sc", 0.8837, 0.8106, 0.6272], ["O", 0.4719, 0.9339, 0.3124], ["O", 0.0121, 0.8737, 0.8092], ["Sc", 0.057, 0.7769, 0.8812], ["O", 0.8183, 0.2461, 0.3344], ["O", 0.0753, 0.5049, 0.5289], ["O", 0.0044, 0.6828, 0.4488], ["Ti", 0.1879, 0.0655, 0.8325], ["N", 0.5194, 0.6206, 0.7487], ["Ti", 0.1524, 0.5347, 0.8377], ["Ti", 0.1536, 0.2282, 0.4429], ["Ti", 0.9032, 0.7182, 0.5075], ["O", 0.2614, 0.6471, 0.4106], ["O", 0.5705, 0.407, 0.7654], ["O", 0.4843, 0.5905, 0.5221], ["O", 0.8139, 0.7403, 0.4282], ["Ti", 0.049, 0.3701, 0.5803], ["O", 0.3959, 0.4947, 0.8436], ["N", 0.7059, 0.3792, 0.8607], ["Ti", 0.6851, 0.6019, 0.7576], ["O", 0.2616, 0.4836, 0.7156], ["O", 0.7539, 0.7168, 0.5503], ["Ti", 0.3818, 0.8549, 0.762], ["O", 0.8393, 0.1932, 0.8766], ["N", 0.0091, 0.3951, 0.7866], ["O", 0.366, 0.2064, 0.8141], ["O", 0.4777, 0.069, 0.6333], ["O", 0.4769, 0.3372, 0.5628], ["O", 0.6115, 0.2824, 0.3101], ["Ti", 0.8559, 0.9436, 0.4401], ["Ti", 0.0892, 0.9758, 0.344], ["O", 0.191, 0.204, 0.5192], ["O", 0.9335, 0.987, 0.3677], ["O", 0.3421, 0.3511, 0.3302], ["Ti", 0.3574, 0.3989, 0.5339], ["O", 0.3222, 0.6545, 0.3087], ["O", 0.2338, 0.9609, 0.8758], ["Ti", 0.6159, 0.1504, 0.6957], ["Ti", 0.0858, 0.3471, 0.7241], ["Sc", 0.6097, 0.6246, 0.452], ["O", 0.9568, 0.1398, 0.4593], ["O", 0.1622, 0.0847, 0.281], ["Ti", 0.6899, 0.013, 0.8429], ["O", 0.2298, 0.7353, 0.6019], ["Sc", 0.7034, 0.3568, 0.504], ["O", 0.9641, 0.5314, 0.3604], ["N", 0.4404, 0.9333, 0.4244], ["Ti", 0.1261, 0.0066, 0.5476], ["N", 0.1319, 0.2288, 0.7689], ["O", 0.0467, 0.9284, 0.6972], ["O", 0.0306, 0.2268, 0.6588], ["O", 0.4044, 0.7904, 0.696], ["O", 0.2794, 0.9947, 0.5074], ["O", 0.5804, 0.8838, 0.781], ["O", 0.6263, 0.3088, 0.6624], ["O", 0.2491, 0.4271, 0.5866], ["O", 0.2267, 0.9056, 0.3688], ["N", 0.6995, 0.6875, 0.8283], ["Sc", 0.362, 0.9302, 0.5747], ["O", 0.7249, 0.0717, 0.6813], ["O", 0.55, 0.0764, 0.8579], ["O", 0.9968, 0.0213, 0.6011], ["O", 0.6627, 0.8685, 0.8846], ["O", 0.3528, 0.2751, 0.6841], ["N", 0.0394, 0.8049, 0.5657], ["O", 0.1363, 0.3887, 0.8815], ["O", 0.9832, 0.7933, 0.3224], ["O", 0.0936, 0.3524, 0.3995], ["Ti", 0.8403, 0.8574, 0.8527], ["O", 0.5047, 0.8718, 0.5462], ["O", 0.7673, 0.7442, 0.7012], ["Ti", 0.5984, 0.7647, 0.5612], ["Ti", 0.87, 0.4534, 0.8098], ["Ti", 0.451, 0.2353, 0.6299], ["O", 0.8685, 0.5958, 0.767], ["Sc", 0.3149, 0.509, 0.37], ["Sc", 0.2939, 0.6088, 0.6443], ["Ti", 0.5198, 0.6898, 0.8196], ["O", 0.9104, 0.8087, 0.9112], ["O", 0.739, 0.5307, 0.3407], ["Ti", 0.0214, 0.773, 0.7347], ["Sc", 0.611, 0.8091, 0.6942], ["O", 0.8602, 0.5407, 0.5466], ["Ti", 0.8911, 0.2386, 0.4069], ["O", 0.674, 0.852, 0.4772], ["O", 0.871, 0.4807, 0.2419], ["O", 0.7208, 0.0631, 0.4137], ["Ti", 0.3353, 0.032, 0.4304], ["O", 0.7335, 0.8893, 0.6164], ["Ti", 0.8589, 0.0927, 0.6219], ["Ti", 0.0289, 0.6289, 0.5963], ["O", 0.713, 0.2639, 0.7663], ["Sc", 0.3712, 0.3842, 0.7623], ["Ti", 0.8041, 0.4059, 0.3115], ["Sc", 0.0673, 0.5392, 0.4413], ["Sc", 0.5345, 0.3863, 0.3661], ["O", 0.4673, 0.05, 0.7486], ["Sc", 0.5924, 0.1078, 0.3539], ["O", 0.6337, 0.4524, 0.4529], ["O", 0.4789, 0.1902, 0.4024], ["Ti", 0.0257, 0.2237, 0.8388], ["O", 0.096, 0.1234, 0.8789], ["O", 0.9647, 0.6724, 0.662], ["O", 0.2575, 0.0775, 0.6095], ["O", 0.9864, 0.9329, 0.487], ["O", 0.3335, 0.7058, 0.8215], ["Ti", 0.5665, 0.2538, 0.8102], ["Ti", 0.5877, 0.9862, 0.4767], ["O", 0.0589, 0.4822, 0.6422], ["O", 0.8586, 0.03, 0.8145], ["O", 0.1881, 0.7977, 0.755], ["O", 0.5962, 0.1411, 0.5068], ["O", 0.8539, 0.3501, 0.4501], ["O", 0.1985, 0.1055, 0.4074], ["H", 0.8365, 0.5358, 0.2236], ["H", 0.2815, 0.2684, 0.3076], ["H", 0.1515, 0.0582, 0.2407], ["H", 0.3773, 0.6866, 0.274], ["H", 0.4638, 0.0271, 0.88], ["H", 0.6971, 0.4345, 0.8939], ["H", 0.819, 0.257, 0.8976], ["H", 0.3328, 0.4525, 0.8761]]}, "structure_after_r2scan": {"lattice_angstrom": [[11.0, 0.0, 0.0], [-5.5, 9.526, 0.0], [0.0, 0.0, 23.18]], "sites_fractional": [["Mo", 0.1092, 0.6665, 0.0756], ["S", 0.7749, 0.3325, 0.0067], ["S", 0.7714, 0.3305, 0.1407], ["Mo", 0.2749, 0.0002, 0.075], ["S", 0.9445, 0.6683, 0.0079], ["S", 0.9408, 0.6677, 0.1409], ["Mo", 0.1085, 0.1678, 0.0753], ["S", 0.7725, 0.8339, 0.0095], ["S", 0.7745, 0.8337, 0.1434], ["Mo", 0.2746, 0.4999, 0.0752], ["S", 0.9414, 0.1661, 0.008], ["S", 0.9417, 0.1679, 0.143], ["Mo", 0.4415, 0.8333, 0.0751], ["S", 0.1084, 0.5004, 0.0079], ["S", 0.1078, 0.4993, 0.1428], ["Mo", 0.4414, 0.3333, 0.0748], ["S", 0.1081, 0.0012, 0.0082], ["S", 0.1084, 0.0007, 0.1423], ["Mo", 0.6078, 0.6665, 0.0759], ["S", 0.2746, 0.3337, 0.0075], ["S", 0.2757, 0.3338, 0.1426], ["Mo", 0.7742, 0.0005, 0.076], ["S", 0.4416, 0.6663, 0.0078], ["S", 0.441, 0.6668, 0.1429], ["Mo", 0.6067, 0.1658, 0.0738], ["S", 0.2746, 0.8328, 0.0075], ["S", 0.2754, 0.8338, 0.1427], ["Mo", 0.7744, 0.499, 0.0741], ["S", 0.4398, 0.1663, 0.0067], ["S", 0.4416, 0.1668, 0.1421], ["Mo", 0.9408, 0.8347, 0.0751], ["S", 0.6078, 0.5008, 0.0074], ["S", 0.6089, 0.4987, 0.1424], ["Mo", 0.9411, 0.3334, 0.075], ["S", 0.6081, 0.9991, 0.0075], ["S", 0.6071, 0.001, 0.1426], ["O", 0.5078, 0.6847, 0.6253], ["N", 0.8774, 0.2148, 0.5678], ["N", 0.0238, 0.5891, 0.8618], ["Ti", 0.9225, 0.6624, 0.3755], ["O", 0.3349, 0.402, 0.4518], ["O", 0.5402, 0.5734, 0.3815], ["Ti", 0.3542, 0.816, 0.3582], ["Sc", 0.1534, 0.1296, 0.6695], ["Sc", 0.8933, 0.8178, 0.6264], ["O", 0.4877, 0.9387, 0.3096], ["O", 0.0175, 0.8827, 0.8121], ["Sc", 0.0556, 0.7868, 0.8864], ["O", 0.8395, 0.2498, 0.33], ["O", 0.1035, 0.4773, 0.5163], ["O", 0.0199, 0.6794, 0.4486], ["Ti", 0.192, 0.0723, 0.8354], ["N", 0.5213, 0.6244, 0.7474], ["Ti", 0.1566, 0.5452, 0.8381], ["Ti", 0.1701, 0.2323, 0.4411], ["Ti", 0.9236, 0.7227, 0.507], ["O", 0.2828, 0.6493, 0.4075], ["O", 0.5752, 0.414, 0.7663], ["O", 0.4964, 0.5951, 0.5208], ["O", 0.8324, 0.7424, 0.4272], ["Ti", 0.0618, 0.3693, 0.5776], ["O", 0.4038, 0.5007, 0.8439], ["N", 0.71, 0.384, 0.8615], ["Ti", 0.6892, 0.6102, 0.7563], ["O", 0.2652, 0.4839, 0.7143], ["O", 0.768, 0.715, 0.5475], ["Ti", 0.3877, 0.8612, 0.7613], ["O", 0.844, 0.204, 0.8767], ["N", 0.0153, 0.4074, 0.7865], ["O", 0.3692, 0.2085, 0.8133], ["O", 0.4904, 0.0768, 0.6309], ["O", 0.4818, 0.3444, 0.5649], ["O", 0.6333, 0.2874, 0.3074], ["Ti", 0.873, 0.943, 0.4382], ["Ti", 0.109, 0.9795, 0.3428], ["O", 0.2009, 0.2101, 0.5191], ["O", 0.9522, 0.9897, 0.3657], ["O", 0.3668, 0.3557, 0.3276], ["Ti", 0.3645, 0.4028, 0.5346], ["O", 0.353, 0.6617, 0.3077], ["O", 0.2345, 0.9671, 0.8801], ["Ti", 0.6231, 0.155, 0.6948], ["Ti", 0.0899, 0.3495, 0.7256], ["Sc", 0.6315, 0.6182, 0.4551], ["O", 0.9718, 0.1404, 0.4564], ["O", 0.1837, 0.0892, 0.2797], ["Ti", 0.6948, 0.0239, 0.8418], ["O", 0.2426, 0.7395, 0.5998], ["Sc", 0.7389, 0.358, 0.5023], ["O", 0.9884, 0.5385, 0.3563], ["N", 0.457, 0.9351, 0.4228], ["Ti", 0.1405, 0.0131, 0.5472], ["N", 0.1364, 0.2362, 0.7711], ["O", 0.0504, 0.9368, 0.6985], ["O", 0.0348, 0.2311, 0.6589], ["O", 0.4083, 0.793, 0.696], ["O", 0.2955, 0.0024, 0.5067], ["O", 0.5852, 0.8891, 0.7807], ["O", 0.6343, 0.3154, 0.6633], ["O", 0.2631, 0.4282, 0.591], ["O", 0.2437, 0.9075, 0.3686], ["N", 0.7059, 0.7017, 0.826], ["Sc", 0.3775, 0.9347, 0.5725], ["O", 0.7291, 0.0701, 0.6808], ["O", 0.5513, 0.081, 0.8565], ["O", 0.008, 0.0283, 0.5999], ["O", 0.6735, 0.8859, 0.8863], ["O", 0.359, 0.2778, 0.6857], ["N", 0.053, 0.8144, 0.5674], ["O", 0.1431, 0.4005, 0.882], ["O", 0.0016, 0.7967, 0.3215], ["O", 0.1127, 0.3516, 0.3944], ["Ti", 0.8415, 0.8709, 0.8544], ["O", 0.52, 0.8771, 0.5437], ["O", 0.7715, 0.7507, 0.7], ["Ti", 0.6094, 0.7682, 0.559], ["Ti", 0.8748, 0.4636, 0.8109], ["Ti", 0.4586, 0.2414, 0.6308], ["O", 0.8725, 0.6055, 0.7686], ["Sc", 0.3405, 0.5129, 0.3683], ["Sc", 0.3037, 0.6119, 0.6433], ["Ti", 0.523, 0.6947, 0.8177], ["O", 0.9095, 0.8227, 0.9137], ["O", 0.7614, 0.533, 0.3395], ["Ti", 0.0267, 0.7851, 0.7387], ["Sc", 0.6198, 0.818, 0.6928], ["O", 0.8912, 0.5457, 0.5477], ["Ti", 0.9098, 0.2371, 0.4017], ["O", 0.6939, 0.8592, 0.4769], ["O", 0.8991, 0.4846, 0.2389], ["O", 0.7358, 0.0653, 0.4096], ["Ti", 0.3531, 0.0352, 0.4293], ["O", 0.7454, 0.8922, 0.6143], ["Ti", 0.8654, 0.0958, 0.6212], ["Ti", 0.0406, 0.6411, 0.6025], ["O", 0.7185, 0.2688, 0.7667], ["Sc", 0.3753, 0.389, 0.7624], ["Ti", 0.8276, 0.411, 0.3087], ["Sc", 0.0887, 0.5389, 0.4361], ["Sc", 0.5558, 0.3874, 0.3634], ["O", 0.4736, 0.0562, 0.746], ["Sc", 0.6102, 0.1121, 0.3504], ["O", 0.6619, 0.4518, 0.454], ["O", 0.4949, 0.1919, 0.3986], ["Ti", 0.0308, 0.233, 0.8407], ["O", 0.0979, 0.1309, 0.8806], ["O", 0.9702, 0.6809, 0.6652], ["O", 0.2676, 0.0834, 0.6099], ["O", 0.0035, 0.9345, 0.4859], ["O", 0.3376, 0.7104, 0.8196], ["Ti", 0.5712, 0.2608, 0.8091], ["Ti", 0.6069, 0.99, 0.474], ["O", 0.0692, 0.4902, 0.636], ["O", 0.864, 0.0408, 0.8137], ["O", 0.1953, 0.8108, 0.7557], ["O", 0.6126, 0.1443, 0.503], ["O", 0.8738, 0.3519, 0.4438], ["O", 0.2159, 0.1088, 0.4067], ["H", 0.9215, 0.581, 0.2334], ["H", 0.3053, 0.2727, 0.3052], ["H", 0.1597, 0.06, 0.2399], ["H", 0.4118, 0.6977, 0.274], ["H", 0.4701, 0.0358, 0.8816], ["H", 0.6973, 0.4464, 0.8907], ["H", 0.8193, 0.2688, 0.8944], ["H", 0.3318, 0.4596, 0.8737]]}, "definitions": "The barrier for holes is the channel's valence edge less the insulator's, and that for electrons is the insulator's conduction edge less the channel's. By our own rule, the glass's valence edge passes over one filled level for every 20 anions, which in oxides usually puts it 0.2 to 0.7 eV under the highest, and with nitrogen can put it further. Its conduction edge passes over up to as many empty levels that are spread over fewer than ten atoms.", "run_times": ["r²SCAN and HSE06 on the channel in our DFT code, 2 runs (3 to 12 atoms): 8 to 30 s each on 16 vCPUs (AMD EPYC, Intel Xeon).", "melt, quench and vibrations of the glass with PET-MAD, 6 runs (102 atoms): 2,116 to 2,300 s each on 4 vCPUs (AMD EPYC).", "r²SCAN relaxation of the glass in our DFT code, 6 runs (102 atoms): 143 to 603 s each on 16 vCPUs (AMD EPYC, Intel Xeon).", "levels of the glass in our DFT code, once with HSE06 and twice with dielectric-dependent PBE0, 6 runs (102 atoms): 251 to 407 s each on 16 vCPUs (AMD EPYC, Intel Xeon).", "melt and quench of the film with PET-MAD, 16 runs (130 atoms): 1,699 to 2,487 s each on 4 vCPUs (AMD EPYC).", "relaxation of the sheet on the film with PET-MAD and D3, 16 runs (166 atoms): 475 to 849 s each on 4 vCPUs (AMD EPYC).", "r²SCAN+rVV10 relaxation of the stack in our DFT code, 16 runs (166 atoms): 68 to 219 s each on 16 vCPUs (AMD EPYC, Intel Xeon)."]}